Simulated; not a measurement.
{"formula": "Sc3O", "space_group": "P6_3/mcm", "property": "surface energy and work function", "of": {"face": "(1 1 -2 1)", "terminations": ["O, with Sc at 0.95 Å beneath it as cut", "Sc, with 2 Sc at 0.13 Å beneath it as cut"]}, "method": {"name": "r²SCAN on a slab", "program": "dft", "known_error": "In our r²SCAN tests, work functions were 0.2 eV too low on average and up to 0.7 (37 faces of 16 crystals), and five elements' mean surface energies within 21% of measurement; compounds' are untested."}, "notes": ["The surface stress is rough: in our test on one face of a metal, it went from 0.8 to 1.9 N/m with the mesh and the thickness.", "The cut breaks 35.7 Sc–Sc (3.09 to 3.37 Å) and 8.5 Sc–O (2.22 Å) bonds per nm², for the two new faces together.", "The slab's two sides differ, so its energy and stress are their means, and any pair of numbers is in the order of the terminations.", "The slab is bare and stoichiometric. A learned potential (PET-OMat) chose its cut and starting positions, from which r²SCAN relaxed it, with its middle held. A reconstruction may have been missed, and no other thickness was tried."], "structure": {"cell": {"a": 5.641, "c": 5.319}, "sites": [["Sc", "6g", 0.3161, 0, 0.25], ["O", "2b", 0, 0, 0]], "relaxed_in": "r²SCAN", "starting_structure": "a calculated one from the Alexandria database", "slab": {"atoms": 40, "thickness_A": 12.5, "surface_cell": {"a": 7.75, "b": 7.75, "gamma": 78.1}}}, "values": {"mean_surface_energy_J_per_m2": 1.31, "work_function_eV": [3.43, 3.47], "mean_tensile_surface_stress_averaged_over_directions_N_per_m": 0.6, "outer_atoms_move_out_from_slab_middle_A": [{"O": -0.48}, {"Sc": -0.13}]}, "ground_state": {"method": "r²SCAN", "program": "dft", "energy_above_hull_meV_per_atom": 32, "magnetic_order": "none"}, "notes_on_the_results": {"notes": ["Another cut of this face gives 1.33 J/m²."]}, "run_times": {"this_property": ["The learned potential PET-OMat, first guess at the structure, which DFT may not use (8 atoms): 8 s on 4 vCPUs (AMD EPYC).", "The learned potential PET-OMat, screening and relaxations of candidate slabs, 3 runs (at most 112 atoms): from 29 s (1 face) to 2.4 min (13 faces) on 16 vCPUs (Intel Xeon), summing to 3.6 min.", "r²SCAN relaxation in a fixed cell, 6 runs (cell with vacuum): from 21 s (24 atoms, 49 k-points, 5 steps) to 3.1 min (80 atoms, 15 k-points, 6 steps) on 16 vCPUs, summing to 7.0 min.", "r²SCAN single point, 8 runs: from 22 s (24 atoms, 110 k-points, cell with vacuum) to 4.7 min (80 atoms, 28 k-points, cell with vacuum) on 16 vCPUs, summing to 10 min.", "r²SCAN single point, 3 runs (8 atoms): from 14 s (1,300 k-points) to 44 s (1,540 k-points) on 4 vCPUs (AMD EPYC), summing to 96 s.", "Together these used 5.7 vCPU-hours.", "These runs were for 6 cuts of its faces together."]}}